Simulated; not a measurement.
{"formula": "C8H14S4", "space_group": "P-1", "property": "effective masses", "method": {"name": "r²SCAN+rVV10 without spin–orbit coupling or phonons, as the bare bands' conductivity masses, averaged over each edge's carriers at 300 K", "program": "The DFT code and BoltzTraP2 26.3.1"}, "notes": ["A carrier's mass is the harmonic mean over directions.", "The distance to the next band is the least at one k-point, among the states within 0.1 eV of the edge.", "A density-of-states mass gives the effective density of states at 300 K, and can lie under the conductivity mass where a band isn't parabolic.", "Values are capped at 50 mₑ. A heavier mass is only rough, and the interpolation's noise can make it far too light.", "Coordinates of k are in the reciprocal axes of the conventional cell.", "The remaining notes are on the crystal's structure and ground state.", "In a crystal of molecules, the gap in r²SCAN+rVV10 was typically 35 to 45% narrower than by G₀W₀ in our tests."], "caution": "Some of these results are doubtful; see the notes after them.", "values": {"electron_mass_mₑ": 2.9, "electron_masses_by_direction_mₑ": {"at 22° from the normal to the bc plane": 1.7, "at 14° from c": 2.4, "at 2° from the normal to the ac plane": 49}, "electron_density_of_states_mass_mₑ": 4.4, "effective_density_of_conduction_states_at_300_K_per_cm3": 2.3e+20, "conduction_bottom_at": "near k = (−0.49, 0.33, 0.51)", "distance_to_the_next_conduction_band_eV": 0.14, "hole_mass_mₑ": 15, "hole_masses_by_direction_mₑ": {"at 10° from [1−10]": 8.7, "at 18° from [110]": 13, "at 3° from the normal to the ab plane": "over 50"}, "hole_density_of_states_mass_mₑ": 10, "effective_density_of_valence_states_at_300_K_per_cm3": 7.9e+20, "valence_top_at": "zone-boundary point k = (0.5, 0, −0.5)", "distance_to_the_next_valence_band_eV": 0.0}, "structure": {"cell": {"a": 6.314, "b": 7.192, "c": 12.252, "alpha": 101.05, "beta": 97.53, "gamma": 104.74}, "sites": [["C", "2i", 0.0679, 0.4929, 0.322], ["C", "2i", 0.0528, 0.8829, 0.709], ["C", "2i", 0.0593, 0.703, 0.7617], ["C", "2i", 0.185, 0.1182, 0.3353], ["C", "2i", 0.1804, 0.7728, 0.9944], ["C", "2i", 0.3276, 0.6579, 0.943], ["C", "2i", 0.3585, 0.1372, 0.6266], ["C", "2i", 0.4313, 0.2014, 0.754], ["H", "2i", 0.0426, 0.6157, 0.2868], ["H", "2i", -0.0074, 0.4974, 0.5981], ["H", "2i", 0.1271, 0.7226, 0.0678], ["H", "2i", 0.1797, -0.0067, 0.3742], ["H", "2i", 0.2465, 0.5083, 0.3396], ["H", "2i", 0.2749, 0.2538, 0.3987], ["H", "2i", 0.2626, 0.9317, 0.0184], ["H", "2i", 0.2772, 0.106, 0.2662], ["H", "2i", 0.2483, 0.2186, 0.5957], ["H", "2i", 0.2576, 0.4993, 0.9348], ["H", "2i", 0.4401, 0.8637, 0.2165], ["H", "2i", 0.4968, 0.7075, 0.9931], ["H", "2i", 0.4904, 0.3625, 0.783], ["H", "2i", 0.5003, 0.1547, 0.5829], ["S", "2i", 0.0702, 0.2817, 0.111], ["S", "2i", 0.1868, 0.1194, 0.8137], ["S", "2i", 0.2127, 0.8754, 0.5926], ["S", "2i", 0.3525, 0.7111, 0.8061]], "relaxed_in": "r²SCAN+rVV10", "starting_structure": "a measured one from the Crystallography Open Database"}, "ground_state": {"method": "r²SCAN+rVV10", "program": "dft", "energy_above_hull_meV_per_atom": 91, "magnetic_order": "none"}, "notes_on_the_results": {"notes": ["Holes, whose edge lies at the zone-boundary point k = (0.5, 0, −0.5): 8.66 mₑ at 10° from [1−10], 13.0 at 18° from [110] and 110 at 3° from the normal to the ab plane, with a harmonic mean of 14.9. Their density-of-states mass, with all bands and valleys, is 10.0 mₑ. At the edge's own wavevector, the next band lies 0.13 eV lower. Among the states within 0.1 eV of the edge, that vertical distance falls to zero.", "The remaining notes are on the crystal's structure and ground state.", "Its volume ends 6% smaller than in the measured structure from which it began. The calculation leaves out thermal and zero-point expansion."], "on_the_method": {"known_error": "We have no test on crystals of molecules or on bands as narrow as its holes', whose masses depend strongly on the functional, and whose real carriers often hop as small polarons."}}, "run_times": {"this_property": ["r²SCAN+rVV10 single point with band energies, 6 runs (52 atoms, 24 k-points): from 11 s (bands at 1 k-point) to 59 s (bands at 320 k-points) on 16 vCPUs (Intel Xeon), summing to 3.2 min.", "BoltzTraP2, band interpolation and Boltzmann transport (52 atoms, 7 bands, 582 irreducible k-points): 4 s on 4 vCPUs (AMD EPYC).", "Together these used 52 vCPU-minutes."]}}